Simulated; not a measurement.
{"material": "amorphous Zr₀.₇Si₀.₃O₂ on monolayer WSe₂", "family": "amorphous insulators on monolayer channels", "design": {"channel": "WSe2", "host": "Zr", "guest": "Si", "share": 0.3, "nitrogen": 0}, "what": "one periodic stack of amorphous Zr₀.₇Si₀.₃O₂ and monolayer WSe₂, with two interfaces", "formula": "W12Zr28H8O84Se24Si12", "method": "A stack is periodic, with one perfect trigonal prismatic sheet of 12 formula units between the two faces of a film of the insulator. The film was melted and quenched alone by the learned potential PET-MAD, with every mass set to 25 u, and four hydrogens on each face, which extra anions balance (two H₂O in an oxide). Restraints kept it within 21 Å, the anions apart, and each hydrogen on an anion near its face. That potential, with D3's dispersion, laid the sheet on the film and set the stack's height. Then r²SCAN+rVV10 relaxed its atoms for up to about eight steps at Γ, and r²SCAN at one other k-point lined up the sheet and the film's middle by the potentials at their atoms. The insulator's edges are medians over 6 cells of the glass alone, which PET-MAD quenched and r²SCAN relaxed. They are from PBE0 with 1/ε∞ of exact exchange, in one snapshot of PET-MAD's zero-point and 300 K vibrations. The sheet is cut from the 2H crystal, as r²SCAN+rVV10 relaxes that. Its edges are the free sheet's in HSE06, each moved as spin–orbit coupling moves r²SCAN's. The code is our DFT code, but for the crystal, the spin–orbit shifts and the glass's ε∞, which are VASP's.", "check_against_measurements": {"summary": "This method failed its check, against 20 barriers for holes by photoemission on MoS₂ and WS₂ of one or more layers. A change of insulator was 1.31 eV off (root mean square), where 0.5 was allowed and predicting no change gives 1.28. The values were 1.0 eV off, and the worst, one each of TiO₂ and ZnO, 2.5 eV. Three changes of channel on silica were 0.95 eV off, against 0.57. Six conduction edges by internal photoemission were from 0.4 eV too low to 1.4 eV too high. These figures are from before hydrogen was tethered to the anions in the melt. The channel's gap, which the barrier for electrons subtracts, is unchecked, as are the density, the permittivity and the bonds.", "properties": {}}, "caveats": ["The barriers rest on the dipoles of the film's faces, which the potential and the assumed amount of hydrogen set, and the standard errors leave that out. The potential feels no long-range field, and nothing keeps a film unpolarised. So a stack's barriers are for the film's middle, between faces whose own can differ by 2 eV. An insulator that is grown on a sheet may meet it quite differently, and its screening of the sheet's gap isn't included.", "A stack has a gap if r²SCAN gives it over 0.3 eV at its one k-point. The others are averaged in, and the mean is unsound if they are the majority.", "By our own rule, a cell is partly crystallised if its cations' strongest Bragg peak is over half a perfect crystal's. Glassy ones have 0.15 to 0.4 of it, and some lie between.", "The hybrid's gaps of these glasses can miss those of real films by about 2 eV either way. Silica's is 9.9 eV against a measured 8.9 (Afanas'ev and Stesmans, 2000).", "The quick quench leaves defects in some films, such as molecules of water, or silicon with under four anions."], "this_stack": {"electron_barrier_ev": 1.433, "hole_barrier_ev": 3.03, "r2scan_gap_at_one_k_point_ev": 2.274}, "mean_of_all_stacks": {"electron_barrier_ev": 1.121, "hole_barrier_ev": 3.341, "percent_with_a_gap": 100.0}, "partly_crystallised": false, "strongest_bragg_peak_of_the_cations": 0.212, "closest_pair_across_without_hydrogen": {"atoms": "Se–O", "angstrom": 3.04}, "hydrogens_on_no_anion": 0, "oxygens_with_two_or_more_hydrogens": 1, "silicons_with_under_four_anions": 0, "quench_ps": 14.1, "structure_from_learned_potential": {"lattice_angstrom": [[11.424, 0.0, 0.0], [-5.712, 9.894, 0.0], [0.0, 0.0, 24.943]], "sites_fractional": [["W", 0.1652, 0.6611, 0.0584], ["Se", 0.831, 0.3268, 0.9916], ["Se", 0.8298, 0.3252, 0.1238], ["W", 0.3311, 0.9938, 0.0587], ["Se", 0.998, 0.6605, 0.9916], ["Se", 0.9988, 0.6622, 0.1241], ["W", 0.1644, 0.1602, 0.0588], ["Se", 0.8308, 0.8262, 0.9922], ["Se", 0.8327, 0.8278, 0.1252], ["W", 0.3309, 0.4936, 0.0592], ["Se", 0.9978, 0.1597, 0.9918], ["Se", 0.9976, 0.1605, 0.1253], ["W", 0.4983, 0.8276, 0.059], ["Se", 0.1651, 0.4938, 0.9921], ["Se", 0.163, 0.4936, 0.1252], ["W", 0.498, 0.3271, 0.0592], ["Se", 0.1653, 0.9945, 0.9917], ["Se", 0.1646, 0.994, 0.1256], ["W", 0.6654, 0.6604, 0.0592], ["Se", 0.3319, 0.3276, 0.9925], ["Se", 0.3306, 0.3266, 0.1258], ["W", 0.8311, 0.9932, 0.0587], ["Se", 0.4985, 0.6604, 0.9927], ["Se", 0.4981, 0.6606, 0.1257], ["W", 0.6638, 0.1589, 0.0581], ["Se", 0.3322, 0.8276, 0.992], ["Se", 0.3309, 0.8271, 0.1255], ["W", 0.8314, 0.4936, 0.0585], ["Se", 0.4975, 0.1606, 0.992], ["Se", 0.4982, 0.1601, 0.1255], ["W", 0.9987, 0.8285, 0.0582], ["Se", 0.6651, 0.4935, 0.9928], ["Se", 0.6656, 0.4935, 0.1259], ["W", 0.9975, 0.3264, 0.0583], ["Se", 0.6645, 0.9925, 0.9917], ["Se", 0.665, 0.9944, 0.1254], ["O", 0.8296, 0.6739, 0.2432], ["O", 0.3063, 0.4793, 0.4265], ["O", 0.6068, 0.8145, 0.5039], ["Zr", 0.4443, 0.6997, 0.4498], ["O", 0.4347, 0.6768, 0.7243], ["Zr", 0.7273, 0.4729, 0.8032], ["O", 0.78, 0.2855, 0.6851], ["O", 0.4405, 0.3404, 0.4648], ["O", 0.056, 0.2225, 0.3759], ["Si", 0.361, 0.9537, 0.6508], ["O", 0.5968, 0.9674, 0.2874], ["O", 0.146, 0.2022, 0.6443], ["O", 0.6964, 0.8234, 0.244], ["O", 0.0699, 0.8417, 0.7207], ["O", 0.2566, 0.8752, 0.3375], ["O", 0.4659, 0.5568, 0.6262], ["Zr", 0.7209, 0.5503, 0.305], ["O", 0.9064, 0.3734, 0.404], ["Zr", 0.2951, 0.3759, 0.4969], ["Zr", 0.7034, 0.3095, 0.3923], ["Si", 0.891, 0.3886, 0.2722], ["Zr", 0.4543, 0.9986, 0.3389], ["Si", 0.9587, 0.2855, 0.5228], ["O", 0.5102, 0.3995, 0.2879], ["Zr", 0.2605, 0.8961, 0.5164], ["O", 0.8189, 0.4697, 0.8691], ["O", 0.3182, 0.2828, 0.5669], ["Zr", 0.3438, 0.355, 0.6451], ["O", 0.4089, 0.5706, 0.5188], ["O", 0.2766, 0.4686, 0.7907], ["Zr", 0.3123, 0.1315, 0.4301], ["Zr", 0.0592, 0.0957, 0.3138], ["O", 0.048, 0.1269, 0.7508], ["O", 0.9379, 0.9945, 0.5238], ["O", 0.9593, 0.7107, 0.6063], ["Si", 0.3871, 0.243, 0.2984], ["O", 0.3054, 0.814, 0.6858], ["O", 0.8475, 0.0477, 0.3036], ["O", 0.9845, 0.4423, 0.5064], ["O", 0.2078, 0.6136, 0.5956], ["O", 0.771, 0.0065, 0.6497], ["Zr", 0.9383, 0.8119, 0.5385], ["O", 0.618, 0.0349, 0.5576], ["O", 0.6955, 0.6268, 0.791], ["Si", 0.3707, 0.633, 0.7836], ["O", 0.2425, 0.4495, 0.6765], ["O", 0.8023, 0.8996, 0.3953], ["O", 0.5801, 0.3007, 0.7793], ["O", 0.2372, 0.1961, 0.274], ["O", 0.6862, 0.3071, 0.4708], ["O", 0.3507, 0.9182, 0.5888], ["Si", 0.6257, 0.6679, 0.8385], ["O", 0.0262, 0.9141, 0.3], ["Zr", 0.5898, 0.6524, 0.5604], ["O", 0.11, 0.3098, 0.5379], ["O", 0.572, 0.6388, 0.4234], ["O", 0.9582, 0.8418, 0.4503], ["O", 0.3621, 0.265, 0.3634], ["Zr", 0.3593, 0.656, 0.6514], ["O", 0.0267, 0.4139, 0.3009], ["O", 0.5165, 0.069, 0.6705], ["O", 0.4898, 0.1336, 0.3969], ["O", 0.817, 0.8056, 0.6939], ["O", 0.3937, 0.1049, 0.5027], ["O", 0.1174, 0.0417, 0.3843], ["O", 0.7015, 0.1524, 0.3507], ["Si", 0.745, 0.1071, 0.2957], ["O", 0.078, 0.7215, 0.5224], ["Zr", 0.4519, 0.4781, 0.3678], ["O", 0.4979, 0.6848, 0.8253], ["O", 0.0044, 0.3818, 0.7405], ["O", 0.0823, 0.7697, 0.8277], ["Zr", 0.4461, 0.1795, 0.7259], ["O", 0.927, 0.4892, 0.2213], ["Zr", 0.146, 0.3313, 0.7407], ["Zr", 0.9644, 0.0489, 0.4436], ["O", 0.3369, 0.0199, 0.7729], ["Zr", 0.1105, 0.122, 0.5678], ["O", 0.2852, 0.7077, 0.7953], ["Zr", 0.7135, 0.1419, 0.6256], ["Zr", 0.664, 0.845, 0.3381], ["O", 0.9836, 0.5343, 0.6608], ["O", 0.8917, 0.5747, 0.4455], ["Zr", 0.1162, 0.046, 0.6996], ["Zr", 0.1312, 0.4235, 0.3667], ["O", 0.8049, 0.2293, 0.2524], ["Si", 0.9076, 0.4205, 0.7075], ["O", 0.1339, 0.5757, 0.419], ["Zr", 0.0331, 0.5771, 0.5798], ["O", 0.8805, 0.6898, 0.354], ["O", 0.6514, 0.4677, 0.3836], ["O", 0.7872, 0.4113, 0.3107], ["O", 0.5013, 0.318, 0.6597], ["O", 0.6562, 0.2923, 0.5904], ["O", 0.4378, 0.1347, 0.2908], ["Zr", 0.9008, 0.6855, 0.6834], ["Si", 0.8236, 0.9002, 0.6443], ["O", 0.5025, 0.8279, 0.3809], ["O", 0.8685, 0.5186, 0.7456], ["Si", 0.533, 0.8793, 0.5424], ["O", 0.7399, 0.8037, 0.8691], ["Zr", 0.0803, 0.8492, 0.3688], ["Zr", 0.7784, 0.6676, 0.4278], ["O", 0.1703, 0.1665, 0.4745], ["O", 0.881, 0.2589, 0.579], ["O", 0.7494, 0.6652, 0.5086], ["O", 0.5788, 0.5364, 0.8787], ["O", 0.9069, 0.1806, 0.4737], ["O", 0.5871, 0.4584, 0.568], ["O", 0.3054, 0.4835, 0.3273], ["Zr", 0.2161, 0.8246, 0.7676], ["Si", 0.9814, 0.5035, 0.4439], ["O", 0.9874, 0.9722, 0.6299], ["Zr", 0.5476, 0.2855, 0.5187], ["O", 0.6137, 0.6499, 0.3242], ["O", 0.7329, 0.525, 0.6569], ["O", 0.284, 0.0388, 0.6658], ["O", 0.1436, 0.969, 0.5507], ["O", 0.2241, 0.9258, 0.437], ["O", 0.3035, 0.245, 0.7219], ["O", 0.7651, 0.7991, 0.5925], ["O", 0.4031, 0.83, 0.4995], ["Si", 0.6315, 0.4037, 0.6213], ["O", 0.5051, 0.7833, 0.5953], ["H", 0.9047, 0.5608, 0.2235], ["H", 0.9087, 0.7582, 0.2552], ["H", 0.7314, 0.7625, 0.236], ["H", 0.6191, 0.7968, 0.221], ["H", 0.9113, 0.5383, 0.8758], ["H", 0.4902, 0.4972, 0.8945], ["H", 0.0227, 0.806, 0.8306], ["H", 0.7827, 0.8843, 0.8475]]}, "structure_after_r2scan": {"lattice_angstrom": [[11.424, 0.0, 0.0], [-5.712, 9.894, 0.0], [0.0, 0.0, 24.943]], "sites_fractional": [["W", 0.2174, 0.6668, 0.0517], ["Se", 0.8845, 0.3332, 0.9848], ["Se", 0.884, 0.3324, 0.1183], ["W", 0.3842, 0.0005, 0.0518], ["Se", 0.0505, 0.6665, 0.9848], ["Se", 0.0509, 0.6671, 0.1186], ["W", 0.2175, 0.1667, 0.052], ["Se", 0.8841, 0.8331, 0.985], ["Se", 0.8848, 0.834, 0.1191], ["W", 0.3833, 0.4996, 0.0521], ["Se", 0.0507, 0.1663, 0.9849], ["Se", 0.0505, 0.1665, 0.1189], ["W", 0.5502, 0.8336, 0.0517], ["Se", 0.2174, 0.5001, 0.9848], ["Se", 0.2167, 0.5, 0.119], ["W", 0.5505, 0.3334, 0.0521], ["Se", 0.2175, 0.0003, 0.9848], ["Se", 0.2176, 0.0002, 0.1189], ["W", 0.7178, 0.6671, 0.0523], ["Se", 0.3842, 0.3337, 0.985], ["Se", 0.3837, 0.3332, 0.1191], ["W", 0.8839, 0.9997, 0.0519], ["Se", 0.5506, 0.6662, 0.9852], ["Se", 0.5501, 0.6666, 0.1188], ["W", 0.7172, 0.1667, 0.0516], ["Se", 0.3838, 0.8336, 0.9847], ["Se", 0.3838, 0.8336, 0.1188], ["W", 0.8842, 0.4997, 0.052], ["Se", 0.5507, 0.1674, 0.9847], ["Se", 0.551, 0.1669, 0.119], ["W", 0.051, 0.8338, 0.0518], ["Se", 0.7175, 0.5005, 0.9856], ["Se", 0.7174, 0.4998, 0.119], ["W", 0.0508, 0.3332, 0.0518], ["Se", 0.7173, 0.9998, 0.9847], ["Se", 0.717, 0.0003, 0.1187], ["O", 0.812, 0.6743, 0.2464], ["O", 0.2912, 0.484, 0.428], ["O", 0.5889, 0.8153, 0.5071], ["Zr", 0.4296, 0.7008, 0.4511], ["O", 0.4254, 0.6753, 0.7209], ["Zr", 0.7173, 0.4546, 0.8098], ["O", 0.768, 0.2765, 0.6896], ["O", 0.4206, 0.3373, 0.4668], ["O", 0.0396, 0.2269, 0.3757], ["Si", 0.338, 0.9494, 0.6548], ["O", 0.5782, 0.9669, 0.2869], ["O", 0.1372, 0.1866, 0.6473], ["O", 0.6755, 0.814, 0.2466], ["O", 0.0554, 0.8202, 0.727], ["O", 0.2364, 0.8776, 0.3415], ["O", 0.443, 0.551, 0.6261], ["Zr", 0.7024, 0.5509, 0.3072], ["O", 0.8766, 0.3659, 0.4076], ["Zr", 0.2762, 0.3762, 0.4973], ["Zr", 0.6777, 0.3051, 0.3935], ["Si", 0.8689, 0.3902, 0.2727], ["Zr", 0.4333, 0.9974, 0.3384], ["Si", 0.9395, 0.2822, 0.5261], ["O", 0.4916, 0.4009, 0.2905], ["Zr", 0.2374, 0.8928, 0.5187], ["O", 0.8129, 0.4257, 0.8681], ["O", 0.3026, 0.2835, 0.5668], ["Zr", 0.3295, 0.3506, 0.6461], ["O", 0.3886, 0.5692, 0.5207], ["O", 0.2783, 0.4776, 0.7922], ["Zr", 0.292, 0.1291, 0.4315], ["Zr", 0.0396, 0.0979, 0.3143], ["O", 0.051, 0.1193, 0.7515], ["O", 0.9165, 0.9903, 0.5249], ["O", 0.9372, 0.7111, 0.6178], ["Si", 0.3682, 0.2444, 0.3001], ["O", 0.2898, 0.8099, 0.6893], ["O", 0.8291, 0.0511, 0.3027], ["O", 0.9577, 0.4364, 0.5114], ["O", 0.1808, 0.6122, 0.5976], ["O", 0.7441, 0.9995, 0.6545], ["Zr", 0.9203, 0.813, 0.5497], ["O", 0.5923, 0.0328, 0.5606], ["O", 0.73, 0.6323, 0.7744], ["Si", 0.3798, 0.6392, 0.7826], ["O", 0.2227, 0.4412, 0.6775], ["O", 0.7846, 0.9139, 0.3948], ["O", 0.5703, 0.2931, 0.7808], ["O", 0.2185, 0.1966, 0.2756], ["O", 0.6578, 0.3018, 0.4727], ["O", 0.3211, 0.9135, 0.5926], ["Si", 0.6614, 0.6831, 0.8197], ["O", 0.002, 0.9136, 0.3028], ["Zr", 0.5689, 0.6491, 0.5615], ["O", 0.0935, 0.3121, 0.5403], ["O", 0.5571, 0.636, 0.4289], ["O", 0.9358, 0.8415, 0.4485], ["O", 0.3445, 0.2651, 0.3654], ["Zr", 0.3356, 0.6485, 0.6512], ["O", 0.0049, 0.4207, 0.3031], ["O", 0.4937, 0.0674, 0.6718], ["O", 0.4655, 0.1269, 0.3985], ["O", 0.8456, 0.8439, 0.7008], ["O", 0.3719, 0.0999, 0.505], ["O", 0.0996, 0.0453, 0.3857], ["O", 0.6773, 0.1505, 0.3505], ["Si", 0.7249, 0.1086, 0.2956], ["O", 0.0479, 0.7229, 0.5292], ["Zr", 0.4359, 0.4789, 0.3701], ["O", 0.5241, 0.6862, 0.8141], ["O", 0.999, 0.3705, 0.7423], ["O", 0.0857, 0.7626, 0.8337], ["Zr", 0.4243, 0.181, 0.7291], ["O", 0.8972, 0.4845, 0.2203], ["Zr", 0.1499, 0.328, 0.7444], ["Zr", 0.9438, 0.0453, 0.4451], ["O", 0.327, 0.0199, 0.7767], ["Zr", 0.0937, 0.1246, 0.5678], ["O", 0.3107, 0.7265, 0.8005], ["Zr", 0.6919, 0.1392, 0.6288], ["Zr", 0.6481, 0.8478, 0.3376], ["O", 0.9636, 0.5277, 0.6663], ["O", 0.8703, 0.5698, 0.4514], ["Zr", 0.0681, 0.007, 0.6984], ["Zr", 0.1138, 0.4256, 0.3669], ["O", 0.7848, 0.2314, 0.2529], ["Si", 0.8987, 0.409, 0.7122], ["O", 0.1075, 0.5656, 0.4234], ["Zr", 0.0052, 0.577, 0.5857], ["O", 0.8599, 0.6863, 0.3576], ["O", 0.632, 0.4652, 0.3861], ["O", 0.7642, 0.4092, 0.3125], ["O", 0.4809, 0.3024, 0.656], ["O", 0.6542, 0.3, 0.5919], ["O", 0.4184, 0.1356, 0.2922], ["Zr", 0.8752, 0.6678, 0.6987], ["Si", 0.8027, 0.8999, 0.6478], ["O", 0.4852, 0.8226, 0.3819], ["O", 0.8603, 0.5025, 0.7525], ["Si", 0.5112, 0.8774, 0.5446], ["O", 0.7784, 0.8191, 0.8476], ["Zr", 0.0557, 0.8493, 0.3715], ["Zr", 0.7619, 0.6619, 0.433], ["O", 0.151, 0.166, 0.4764], ["O", 0.8625, 0.2444, 0.5827], ["O", 0.7379, 0.6733, 0.5145], ["O", 0.6253, 0.5492, 0.8598], ["O", 0.8913, 0.1811, 0.476], ["O", 0.5751, 0.4599, 0.5708], ["O", 0.2877, 0.4812, 0.3291], ["Zr", 0.2173, 0.8239, 0.773], ["Si", 0.9551, 0.4935, 0.448], ["O", 0.9577, 0.9704, 0.6224], ["Zr", 0.5243, 0.2801, 0.5225], ["O", 0.5977, 0.6507, 0.3287], ["O", 0.7107, 0.5174, 0.6641], ["O", 0.2562, 0.0289, 0.6733], ["O", 0.126, 0.9711, 0.5531], ["O", 0.1981, 0.9231, 0.4408], ["O", 0.3151, 0.2789, 0.7269], ["O", 0.7305, 0.7792, 0.6049], ["O", 0.3819, 0.8275, 0.5018], ["Si", 0.618, 0.4026, 0.6236], ["O", 0.4802, 0.7793, 0.5969], ["H", 0.8855, 0.563, 0.2231], ["H", 0.89, 0.7609, 0.2569], ["H", 0.7107, 0.7564, 0.2335], ["H", 0.6491, 0.8506, 0.2171], ["H", 0.9035, 0.4875, 0.88], ["H", 0.5668, 0.5276, 0.8905], ["H", 0.0261, 0.7976, 0.8406], ["H", 0.7612, 0.891, 0.8565]]}, "definitions": "The barrier for holes is the channel's valence edge less the insulator's, and that for electrons is the insulator's conduction edge less the channel's. By our own rule, the glass's valence edge passes over one filled level for every 20 anions, which in oxides usually puts it 0.2 to 0.7 eV under the highest, and with nitrogen can put it further. Its conduction edge passes over up to as many empty levels that are spread over fewer than ten atoms.", "run_times": ["r²SCAN and HSE06 on the channel in our DFT code, 2 runs (3 to 12 atoms): 24 to 45 s each on 16 vCPUs (AMD EPYC, Intel Xeon).", "melt, quench and vibrations of the glass with PET-MAD, 6 runs (102 atoms): 1,764 to 1,959 s each on 4 vCPUs (AMD EPYC).", "r²SCAN relaxation of the glass in our DFT code, 6 runs (102 atoms): 129 to 312 s each on 16 vCPUs (AMD EPYC, Intel Xeon).", "levels of the glass in our DFT code, once with HSE06 and twice with dielectric-dependent PBE0, 6 runs (102 atoms): 191 to 314 s each on 16 vCPUs (AMD EPYC, Intel Xeon).", "melt and quench of the film with PET-MAD, 16 runs (132 atoms): 923 to 4,598 s each on 4 vCPUs (AMD EPYC, Intel Xeon).", "relaxation of the sheet on the film with PET-MAD and D3, 16 runs (168 atoms): 529 to 908 s each on 4 vCPUs (AMD EPYC).", "r²SCAN+rVV10 relaxation of the stack in our DFT code, 16 runs (168 atoms): 75 to 250 s each on 16 vCPUs (AMD EPYC, Intel Xeon)."]}